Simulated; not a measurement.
{"formula": "InAlO3", "space_group": "P6_3/mmc", "property": "surface energy and band edges", "of": {"face": "(1 0 -1 0)", "termination": "AlO2, with In2O2 at 0.94 Å beneath it as cut"}, "method": {"name": "r²SCAN on a slab, with HSE06 for the band edges that are marked so", "program": "dft", "known_error": "In our tests on ten faces, ionisation energies were on average 0.4 eV off in HSE06 and 0.8 in r²SCAN, and up to 1.1 and 1.7 too low (MgO), and seven faces' affinities 0.3 and 0.4 eV off on average, and up to 0.9 and 1.2; the surface energy is untested."}, "notes": ["The band edges are the crystal's own, and leave out the face's states in the gap.", "The cut breaks 10.4 In–O (2.17 Å) and 5.2 Al–O (1.88 Å) bonds per nm², for the two new faces together.", "The slab is bare and stoichiometric. A learned potential (PET-OMat) chose its cut and starting positions, from which r²SCAN relaxed it, with its middle held. A reconstruction may have been missed.", "The remaining notes are on the crystal's structure and ground state.", "The gap in r²SCAN is typically 20 to 30% too narrow, by our tests."], "values": {"surface_energy_J_per_m2": 1.21, "ionisation_energy_eV": 6.24, "electron_affinity_eV": 3.2, "ionisation_energy_hse06_eV": 6.95, "electron_affinity_hse06_eV": 2.9, "gap_at_face_eV": 1.87, "filled_surface_states_above_valence_top_eV": 0.64, "empty_surface_states_below_conduction_bottom_eV": 0.53, "tensile_surface_stress_averaged_over_directions_N_per_m": 1.1, "outer_atoms_move_out_from_slab_middle_A": {"Al": -0.33, "O": 0.1}}, "structure": {"cell": {"a": 3.251, "c": 11.871}, "sites": [["In", "2a", 0, 0, 0], ["Al", "2c", "1/3", "2/3", 0.25], ["O", "2b", 0, 0, 0.25], ["O", "4f", "1/3", "2/3", 0.0917]], "relaxed_in": "r²SCAN", "starting_structure": "a calculated one from the Materials Project", "slab": {"atoms": 60, "thickness_A": 16.9, "surface_cell": {"a": 3.25, "b": 11.87, "gamma": 90.0}}}, "ground_state": {"method": "r²SCAN", "program": "dft", "energy_above_hull_meV_per_atom": 32, "magnetic_order": "none"}, "notes_on_the_results": {"notes": ["The remaining notes are on the crystal's structure and ground state.", "An estimate puts this formula's other structure higher. It rests on a stored DFT result in the DFT code's r²SCAN+rVV10, shifted by a fit to the scale of the DFT code's r²SCAN. Only the shift depends on a structure that a learned potential relaxed."]}, "run_times": {"this_property": ["The learned potential PET-OMat, first guess at the structure, which DFT may not use (10 atoms): 9 s on 4 vCPUs (Intel Xeon).", "The learned potential PET-OMat, screening and relaxations of candidate slabs, 3 runs (at most 128 atoms): from 1.9 min (1 face) to 3.8 min (13 faces) on 16 vCPUs, summing to 8.1 min.", "r²SCAN relaxation in a fixed cell, 2 runs (10 k-points, cell with vacuum): 39 s (40 atoms, 5 steps) and 55 s (50 atoms, 6 steps) on 4 vCPUs (Intel Xeon 6975P-C).", "r²SCAN relaxation in a fixed cell, 4 runs (cell with vacuum): from 24 s (60 atoms, 10 k-points, 6 steps) to 2.5 min (120 atoms, 6 k-points, 6 steps) on 16 vCPUs, summing to 4.1 min.", "r²SCAN single point, 7 runs: from 6 s (10 atoms, 126 k-points) to 1.9 min (50 atoms, 14 k-points, cell with vacuum) on 4 vCPUs, summing to 4.5 min.", "r²SCAN single point, 5 runs (cell with vacuum): from 13 s (80 atoms, 2 k-points) to 50 s (120 atoms, 8 k-points) on 16 vCPUs (AMD EPYC), summing to 2.3 min.", "r²SCAN single point with band energies, 3 runs (cell with vacuum): from 39 s (60 atoms, 14 k-points, bands at 23 k-points) to 1.7 min (120 atoms, 8 k-points, bands at 17 k-points) on 16 vCPUs (AMD EPYC), summing to 3.1 min.", "r²SCAN single point with band energies, 2 runs (10 atoms, bands at 1 k-point): 5 s (72 k-points) and 5 s (98 k-points) on 4 vCPUs (AMD EPYC).", "HSE06 single point with band energies (10 atoms, 72 k-points, bands at 1 k-point): 17 s on 16 vCPUs (Intel Xeon).", "HSE06 single point, 3 runs (cell with vacuum): from 4.7 min (50 atoms, 4 k-points) to 21 min (80 atoms, 2 k-points) on 16 vCPUs (AMD EPYC), summing to 32 min.", "Together these used 14 vCPU-hours.", "These runs were for 3 cuts of its faces together."]}}